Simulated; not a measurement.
{"formula": "SrCa7Mn6Al2O20", "space_group": "P1", "property": "magnetic ordering temperature, exchange couplings and magnons", "method": {"name": "r²SCAN linear response, with a classical Monte Carlo", "program": "The DFT code and UppASD 6.0.2"}, "notes": ["These values belong to the calculated collinear order, which may well not be the real one, and another order would have others.", "The spins are turned slightly, with all the electrons free to relax, and the energy is mapped on E = −Σ J e·e over pairs of unit vectors, so a positive J favours parallel spins.", "The response leaves out the U with which the crystal was relaxed.", "The model leaves out anisotropy, which can hold a collinear order against a small gain.", "The Curie–Weiss temperature is much rougher than an ordering temperature, and can have the wrong sign where couplings compete.", "A coupling's neighbours are the number of such pairs that an atom of its first site has, on average.", "With the same couplings, quantum spins S would have mean-field and Curie–Weiss temperatures (S + 1)/S times as large as these classical ones.", "An element's sites are numbered as they come in the structure.", "The remaining notes are on the crystal's structure and ground state.", "In our tests on oxides, the gap in r²SCAN with a U missed measured ones by 0.5 eV on average, and was about as often too wide as too narrow.", "r²SCAN+U can choose the wrong magnetic order, or give one to a crystal that really has none."], "caution": "Some of these results are doubtful; see the notes after them.", "structure": {"cell": {"a": 7.543, "b": 7.628, "c": 7.578, "alpha": 90.18, "beta": 89.87, "gamma": 90.08}, "sites": [["Sr", "1a", 0.0006, -0.0043, -0.0044], ["Ca", "1a", -0.0006, 0.5312, 0.4675], ["Ca", "1a", 0.0001, 0.9868, 0.4767], ["Ca", "1a", 0.4981, 0.5098, 0.932], ["Ca", "1a", 0.4998, 0.9982, 0.4836], ["Ca", "1a", 0.5008, 0.526, 0.4659], ["Ca", "1a", 0.5015, 0.0193, 0.9687], ["Ca", "1a", 0.9991, 0.5222, 0.0219], ["Mn", "1a", 0.2543, 0.754, 0.7161], ["Mn", "1a", 0.2573, 0.755, 0.2243], ["Mn", "1a", 0.266, 0.2525, 0.2313], ["Mn", "1a", 0.7457, 0.7539, 0.7167], ["Mn", "1a", 0.7351, 0.2529, 0.2324], ["Mn", "1a", 0.7437, 0.755, 0.2251], ["Al", "1a", 0.2229, 0.2711, 0.7586], ["Al", "1a", 0.7775, 0.2724, 0.7595], ["O", "1a", 0.0002, 0.7703, 0.2552], ["O", "1a", 0.0002, 0.233, 0.2657], ["O", "1a", 0.2326, 0.7355, 0.9701], ["O", "1a", 0.2487, 0.0684, 0.6576], ["O", "1a", 0.2912, 0.4695, 0.6711], ["O", "1a", 0.2891, 0.0017, 0.2083], ["O", "1a", 0.2962, 0.7649, 0.4656], ["O", "1a", 0.3155, 0.2619, 0.9689], ["O", "1a", 0.2466, 0.5015, 0.242], ["O", "1a", 0.5001, 0.7844, 0.7571], ["O", "1a", 0.5004, 0.261, 0.3308], ["O", "1a", 0.7046, 0.7675, 0.4659], ["O", "1a", 0.7497, 0.0686, 0.6611], ["O", "1a", 0.712, 0.4699, 0.6685], ["O", "1a", 0.759, 0.5018, 0.2469], ["O", "1a", 0.6847, 0.2674, 0.9704], ["O", "1a", 0.7663, 0.7334, 0.9709], ["O", "1a", 0.7102, 0.0018, 0.2042], ["O", "1a", 1, 0.7526, 0.6866], ["O", "1a", 1.0004, 0.2998, 0.807]], "relaxed_in": "r²SCAN+U (U = 1.7 eV on Mn)", "starting_structure": "a calculated one from the Materials Project"}, "values": {"curie_temperature_K": null, "mean_field_temperature_K": null, "curie_weiss_temperature_K": -225, "model_keeps_the_order": false, "magnon_bandwidth_meV": null, "mean_spins_with_what_they_induce_μB": {"Mn1": 3.9, "Mn2": 3.68, "Mn3": 3.96, "Mn4": 3.9, "Mn5": 4.0, "Mn6": 3.72}, "chief_couplings": [{"pair": "Mn3–Mn5", "distance_Å": 3.54, "neighbours": 1, "spins": "parallel", "J_meV": 10.4}, {"pair": "Mn2–Mn6", "distance_Å": 3.67, "neighbours": 1, "spins": "opposed", "J_meV": -22.2}, {"pair": "Mn2–Mn6", "distance_Å": 3.87, "neighbours": 1, "spins": "opposed", "J_meV": -69.0}, {"pair": "Mn1–Mn4", "distance_Å": 3.71, "neighbours": 1, "spins": "opposed", "J_meV": -4.2}, {"pair": "Mn1–Mn4", "distance_Å": 3.84, "neighbours": 1, "spins": "opposed", "J_meV": -12.6}, {"pair": "Mn4–Mn6", "distance_Å": 3.73, "neighbours": 1, "spins": "opposed", "J_meV": -6.9}, {"pair": "Mn1–Mn2", "distance_Å": 3.73, "neighbours": 1, "spins": "opposed", "J_meV": -7.5}, {"pair": "Mn1–Mn2", "distance_Å": 3.85, "neighbours": 1, "spins": "opposed", "J_meV": -12.0}, {"pair": "Mn2–Mn3", "distance_Å": 3.8, "neighbours": 1, "spins": "opposed", "J_meV": -12.7}, {"pair": "Mn2–Mn3", "distance_Å": 3.83, "neighbours": 1, "spins": "opposed", "J_meV": -16.3}, {"pair": "Mn5–Mn6", "distance_Å": 3.8, "neighbours": 1, "spins": "parallel", "J_meV": -12.6}, {"pair": "Mn5–Mn6", "distance_Å": 3.83, "neighbours": 1, "spins": "parallel", "J_meV": -15.2}]}, "ground_state": {"method": "r²SCAN+U", "program": "dft", "energy_above_hull_meV_per_atom": 77, "magnetic_order": "ferrimagnetic"}, "notes_on_the_results": {"notes": ["In this calculation it is an insulator, with a gap of 0.39 eV. That is judged on a k-mesh, between whose points so narrow a gap may close. The moments on O8 (0.11 μB) and O16 (0.11 μB) count as induced, and not as spins. Induced moments are by Hirshfeld's partitioning.", "All of one atom's couplings add up to: Mn1 +37.6, Mn2 +155, Mn3 +39.5, Mn4 +35.6, Mn5 −9.60, Mn6 +92.7 meV. In such a sum each counts as positive where it favours this order. The model fades them out between 7 and 14 Å, and each sum is of the faded ones, though the chief couplings are given whole. In the model, parallel spins lie 60 meV per spin above this order, with the structure held.", "Cooled in UppASD, the model ends in a spiral or canted state, 4.0 meV per spin below this order. That gain is 12.1% of the cooled state's energy. In that state the Mn5–Mn6 pairs at 3.80 Å that are parallel in this order have a mean cosine of −0.87, and the Mn5–Mn6 pairs at 3.83 Å that are parallel in this order have a mean cosine of −0.87.", "In a classical Monte Carlo (UppASD) the cooled state orders at 183 K, against 442 K in mean field. Since that state isn't the collinear order that was calculated, neither of its temperatures is given as a value. Couplings from small turns may not hold so far from the calculated order, so they suggest only that turning some spins would lower it. In a ferrimagnet the Curie–Weiss temperature describes only the susceptibility far above the transition, and says little about the transition itself.", "The response is on a k-mesh of 54 points, with a smearing of 0.05 eV.", "For Cr, Mn, Fe and Ni, r²SCAN's couplings are usually too strong (judging by Alaei et al., arXiv:2504.15764). Classical spins order too low, which partly hides that in the temperature.", "The remaining notes are on the crystal's structure and ground state.", "The crystal's relaxation moved far from the starting structure.", "The crystal's structure is within 0.1 Å of space group Pm."]}, "run_times": {"this_property": ["r²SCAN single point (36 atoms, 36 k-points, spin-polarised, light settings): 1.9 min on 16 vCPUs (Intel Xeon).", "r²SCAN single point with exchange couplings (36 atoms, 54 k-points, spin-polarised): 18 min on 16 vCPUs (Intel Xeon).", "UppASD, classical Heisenberg Monte Carlo temperature scan with the model's ground state (6 spins and 461 couplings per cell, supercells of some thousands of spins): 2.6 min on 2 vCPUs (AMD EPYC).", "Together these used 5.5 vCPU-hours."]}}